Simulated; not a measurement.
{"formula": "TaIr4Al3", "space_group": "P4/mmm", "property": "electric field gradients and quadrupole couplings", "method": {"name": "r²SCAN", "program": "dft", "known_error": "These runs use's own PAW data, which differ from the ground state's."}, "notes": ["The gradients are for atoms at rest. Vzz is the tensor's principal value of largest size. A coupling is the size of eQVzz/h, for the isotope's tabulated quadrupole moment Q (Stone, IAEA, INDC(NDS)-0833, 2021). A site's number counts its element's sites in the structure's order.", "Spin–orbit coupling is left out, which can move the gradients at and beside Ta and Ir. In our tests it moved some heavy elements' by next to nothing, and Bi's in Bi₂Se₃ by over half."], "caution": "Some of these results are doubtful; see the notes after them.", "structure": {"cell": {"a": 2.928, "c": 13.053}, "sites": [["Ta", "1a", 0, 0, 0], ["Ir", "2h", 0.5, 0.5, 0.1466], ["Ir", "2h", 0.5, 0.5, 0.3836], ["Al", "1b", 0, 0, 0.5], ["Al", "2g", 0, 0, 0.2629]], "relaxed_in": "r²SCAN", "starting_structure": "a guess, made by putting other elements into another crystal's structure, and relaxing or resizing it with learned potentials"}, "values": {"sites": {"Ta": {"Vzz_1e21_V_per_m2": 1.37, "asymmetry": 0.0, "isotope": "181Ta", "quadrupole_coupling_size_MHz": 105, "highest_NQR_line_MHz": 22.4}, "Ir1": {"Vzz_1e21_V_per_m2": 1.94, "asymmetry": 0.0, "Vzz_axis": "along c", "isotope": "191Ir", "quadrupole_coupling_size_MHz": 38.3, "highest_NQR_line_MHz": 19.2}, "Ir2": {"Vzz_1e21_V_per_m2": 7.39, "asymmetry": 0.0, "Vzz_axis": "along c", "isotope": "191Ir", "quadrupole_coupling_size_MHz": 146, "highest_NQR_line_MHz": 72.9}, "Al1": {"Vzz_1e21_V_per_m2": 0.04}, "Al2": {"Vzz_1e21_V_per_m2": -0.11, "asymmetry": 0.0, "isotope": "27Al", "quadrupole_coupling_size_MHz": 0.378, "highest_NQR_line_MHz": 0.113}}}, "ground_state": {"method": "r²SCAN", "program": "dft", "energy_above_hull_meV_per_atom": 0, "magnetic_order": "none"}, "notes_on_the_results": {"notes": ["At Ir1, a coarser mesh of k-points changes the gradient by 7%.", "By Löwdin's projections in the DFT code, Ir1's d orbitals hold 8.06 electrons, and dxy + dx²−y² − (dxz + dyz)/2 − dz² is −0.06, with z along the axis of Vzz; Ir2's d orbitals hold 8.20 electrons, and dxy + dx²−y² − (dxz + dyz)/2 − dz² is −0.01, with z along the axis of Vzz. These counts move charge from anions to cations, so they compare only between sites with like neighbours, and to about 0.03 electron. A positive imbalance makes Vzz more positive, but uneven p orbitals, which aren't counted, often outweigh it.", "The gradient at Ir1 and Ir2 is less sure than the known error says.", "At Ta, Al1 and Al2, a coarser mesh of k-points may change the gradient by up to a quarter, or by 0.04 × 10²¹ V/m² where it is small.", "At Al1 the asymmetry comes out as 0.00, and 27Al's coupling and highest NQR line as 0.126 and 0.038 MHz. Only Vzz is given as a value, and it shows only that the gradient is near zero, since in a metal so small a one may be mostly the k-mesh's noise."]}, "run_times": {"this_property": ["r²SCAN single point with electric field gradients (8 atoms, 3,528 k-points): 1.7 min on 4 vCPUs (Intel Xeon).", "r²SCAN single point with electric field gradients on a coarser k-mesh as a check (8 atoms, 1,734 k-points): 48 s on 4 vCPUs (Intel Xeon).", "r²SCAN single point (8 atoms, 864 k-points): 15 s on 4 vCPUs (AMD EPYC).", "Together these used 11 vCPU-minutes."]}}